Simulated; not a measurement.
{"fragment": "CHC(CF2)O", "formula": "C3HOF2", "face": "Cu(111)", "about": "Part of a network of reactions for the thermal atomic layer deposition of Cu on itself. The slab was cut from the crystal at rev-vdW-DF2's lattice (a = 3.608 Å), and is 6.2 Å thick, with its lowest 50% of atoms held. In rev-vdW-DF2's tests of this slab with Cl, CO and an adatom, a finer k-mesh than the energies' moved an energy of adsorption by up to 0.02 eV (1.4%), a wider cell (where the site was the same) by 0.03 eV (2.2%), and more held layers by 0.04 eV (3.0%), where the percentages are of those energies' mean size.", "method": "Plane-wave PAW DFT. rev-vdW-DF2 made the structures and vibrations, from starts that learned potentials proposed, and r²SCAN+rVV10, optB88-vdW and RPBE are single points on those structures. optB88-vdW is close kin to rev-vdW-DF2, so their agreement shows little, and RPBE has no dispersion, so it binds large fragments too weakly. A star marks what is adsorbed. Each fragment is alone in its cell on a clean face, where a film that grows is crowded and rough. Energies are electronic, with no zero-point energy unless they say so. The slab is Cu64, with its lowest 32 atoms held, in a cell of 0.90 nm² by 25 Å, with a dipole correction. Its k-mesh is 2×2 shifted for structures and 4×4 shifted for energies, which are extrapolated from a Gaussian smearing of 0.2 eV. Each energy had a search for lower electronic states. rev-vdW-DF2's also tested for a magnet, and the other methods have spin only where it found one. Free molecules and solids were relaxed in rev-vdW-DF2 too, in cells and meshes of their own, and each method has one cutoff for them and the slab. Atoms count as bonded within 1.22 times the sum of their covalent radii plus 0.1 Å, and hollows of different stacking aren't told apart. Wavenumbers are with the slab held still, so by the reduced mass the stretch of a bond to one of its atoms is too low, by up to about half where that atom is much the lighter.", "search": "The learned potential PET-MAD relaxed 112 starts, which were made by docking it at random sites. It then tried 96 changes to the lowest. Another learned potential relaxed 144 more starts. DFT relaxed 5 of the proposed structures.", "known_errors": ["Against 9 binding energies of H, O and small molecules on Ru, Rh and Ir, derived from measurements, the mean absolute error was 0.33 eV (29% of the mean size) in rev-vdW-DF2, 0.49 (43%) in r²SCAN+rVV10, 0.33 (29%) in optB88-vdW and 0.29 (25%) in RPBE. In rev-vdW-DF2, all of them were too strong. RPBE's error is mostly that of NH₃ and two alkanes, which it binds too weakly or not at all. In rev-vdW-DF2, 7 differences between them of over 0.2 eV (0.61 on average) were 25% off, and 100% had the right sign. So rev-vdW-DF2 missed our pass mark (0.2 eV and 25%, with differences under 50% off and 85% right in sign). Trends between faces are barely tested. No measured case had a halogen, a precursor or a large ligand, or was on Mo or a compound.", "A random 75 early fragments were searched again, about three times as hard and from another seed. In rev-vdW-DF2 that found a state over 0.1 eV lower (3% of a mean formation energy) in 6 of them, by at most 0.8 eV. The larger ones among them had had about 50 to 65 starts on PET-MAD, where later ones have 112."], "first_starts_that_became_something_else_on_PET-MAD": {"cyclo[C(O)CF2CH]*": 1}, "formation_energy_eV": {"reaction": "3 CH4(g) + H2O(g) + 2 HF(g) → CHC(CF2)O* + 7.5 H2(g)", "rev-vdW-DF2": 6.59, "r²SCAN+rVV10": 6.86, "optB88-vdW": 6.45, "RPBE": 8.05, "range": "1.60 eV, 23% of their mean size (0.41 eV without RPBE)", "signs": "agree"}, "in_rev-vdW-DF2": {"bonded": "C to 2 Cu; O to 2 Cu", "bonds_to_the_slab_Å": {"C1–Cu(s)": [2.0, 2.04], "O4–Cu(s)": [2.02, 2.13]}, "own_bonds_Å": {"C1–H2": 1.1, "C1–C3": 1.43, "C3–O4": 1.35, "C3–C5": 1.38, "C5–F6": 1.32, "C5–F7": 1.32}, "bader_charge_e": -0.81, "bader_charges_e": {"C1": -0.36, "H2": 0.04, "C3": 0.67, "O4": -1.1, "C5": 1.18, "F6": -0.62, "F7": -0.63}, "work_function_eV": {"clean": 5.02, "with_it": 4.88}, "d_band_centre_of_the_bonded_atoms_when_clean_eV": -2.44, "largest_move_of_a_slab_atom_Å": 0.15, "wavenumbers_cm-1": "24 56 91 126 169 188 264 357 384 496 583 597 611 731 797 1024 1203 1250 1274 1504 3001", "poses_and_their_eV_above_it_on_the_structures_mesh": [["C to 2 Cu; O to 2 Cu", 0.0], ["C to 2 Cu; O to 2 Cu", 0.04], ["C to 2 Cu; C to 1 Cu (×2); O to 2 Cu", 0.09]], "structure_Å": "C1 0.00 0.00 1.62; H2 -0.83 0.25 2.29; C3 1.27 0.03 2.28; O4 2.43 -0.25 1.65; C5 1.36 0.36 3.62; F6 2.49 0.43 4.28; F7 0.33 0.65 4.39; Cu(s) 0.60 1.05 -0.02; Cu(s) -0.52 -1.24 0.14; Cu(s) 2.05 -1.34 0.00; Cu(s) 3.25 0.96 0.11"}, "run_times": ["a search for a fragment's poses with the learned potential PET-MAD (71 atoms): 568 s on 16 vCPUs (AMD EPYC).", "relaxations with a learned potential, and not DFT (71 atoms): 31 s on one shared H100.", "rev-vdW-DF2 relaxation of a slab, 6 runs (64 to 71 atoms): 33 to 151 s each on 16 vCPUs (AMD EPYC).", "rev-vdW-DF2 single point on a slab, with a search for lower electronic states, 4 runs (64 to 71 atoms): 22 to 2,311 s each on 16 vCPUs (AMD EPYC, Intel Xeon).", "r²SCAN+rVV10 single point on a slab, with a search for lower electronic states, 2 runs (64 to 71 atoms): 210 to 240 s each on 16 vCPUs (AMD EPYC).", "optB88-vdW single point on a slab, with a search for lower electronic states, 2 runs (64 to 71 atoms): 56 to 73 s each on 16 vCPUs (AMD EPYC, Intel Xeon).", "RPBE single point on a slab, with a search for lower electronic states, 2 runs (64 to 71 atoms): 50 to 60 s each on 16 vCPUs (AMD EPYC).", "rev-vdW-DF2 force constants of an adsorbate by finite differences in the DFT code, 2 runs (71 atoms): 379 to 797 s each on 16 vCPUs (AMD EPYC, Intel Xeon)."]}